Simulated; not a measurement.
{"formula": "MnFeB", "space_group": "Pmma", "property": "magnetocrystalline anisotropy and orbital moments", "method": {"name": "r²SCAN with spin–orbit coupling, in the projected form, by second variation, summed by tetrahedra, without the spins' canting", "program": "dft", "known_error": "On 20 ferromagnetic metals in our tests, given their measured structures and orders, it had the measured easy direction for 16 and the anisotropy constant within a factor of two for 10, but another order can reverse its sign. r²SCAN has no unique form for spins that can tilt. On 60 random magnets with small cells, in the DFT code but with smearing, older PAW data and coarser k-meshes, the spin–orbit part in its multicollinear form, which we trust less, differed from the projected form's by a median of 21%, and had the other sign for 6."}, "notes": ["The anisotropy field is 2K/M, the magnetic hardness is √(K/μ₀M²), and the bound on the energy product is for a coercivity as large as that field.", "The anisotropy is for 0 K, and includes the dipolar energy. We haven't tested the orbital moments against measurements.", "An element's sites are numbered as they come in the structure.", "The remaining notes are on the crystal's structure and ground state.", "r²SCAN puts the magnetic metals Cr, Fe and Co too low in energy beside many of their compounds, so one that has been made can seem unstable, most of all where that element is among its competing phases.", "r²SCAN can give a metal moments that are too large, or that the real one lacks, and can choose the wrong order."], "values": {"anisotropy_constant_MJ_per_m3": 0.22, "anisotropy_energy_meV_per_magnetic_atom": 0.02, "easy_axis": "b", "hard_axis": "c", "direction_is_clear_of_the_k_point_error": true, "anisotropy_field_T": 0.29, "magnetic_hardness_parameter": 0.27, "bound_on_the_energy_product_kJ_per_m3": 384, "spin_magnetisation_T": 1.97, "orbital_moments_μB": {"spins along b": {"Mn1": 0.015, "Mn2": 0.011, "Fe1": 0.051, "Fe2": 0.054}, "spins along a": {"Mn1": 0.014, "Mn2": 0.011, "Fe1": 0.044, "Fe2": 0.047}}}, "structure": {"cell": {"a": 9.839, "b": 3.008, "c": 5.828}, "sites": [["Mn", "2e", 0.25, 0, 0.1551], ["Mn", "4i", 0.0482, 0, 0.7846], ["Fe", "2f", 0.25, 0.5, 0.808], ["Fe", "4j", 0.1176, 0.5, 0.4351], ["B", "2e", 0.25, 0, 0.5602], ["B", "4j", 0.0887, 0.5, 0.0566]], "relaxed_in": "r²SCAN", "starting_structure": "a calculated one from the Alexandria database"}, "ground_state": {"method": "r²SCAN", "program": "dft", "energy_above_hull_meV_per_atom": 80, "magnetic_order": "ferromagnetic"}, "notes_on_the_results": {"notes": ["Spin–orbit coupling is added to the collinear state by second variation. In r²SCAN the spin moments within atomic spheres are Mn1 2.81, Mn2 2.64, Fe1 2.10, Fe2 2.46, B1 −0.23, B2 −0.18 μB. The magnetic atoms are taken to be those of Mn1, Mn2, Fe1 and Fe2.", "The easiest direction is b. Spins along a cost 0.0202 meV per magnetic atom more, and along c, the hardest, 0.0388. The barrier between the first two is K = 0.225 MJ/m³, to within about 0.018 from the k-points and how they are summed.", "In meV per magnetic atom, the energy along a less that along b is made of +0.0293 from spin–orbit coupling in second variation with smearing, −0.0032 from removing the smearing and −0.0060 from the dipolar fields between the atoms (without a sample's shape). Half the change in each element's spin–orbit energy is Mn −0.0478, Fe +0.0770, B +0.0002. That splits what two elements cause together equally between them, and would add up to the first part if second order were exact.", "Orbital moments are means over a site's atoms, projected on orthogonalised (Löwdin) atomic orbitals, in second variation, and positive where parallel to the atom's spin.", "The dipolar part is summed over the spin density of the run without spin–orbit coupling. It leaves out each atom's field on itself, taking an atom to be all the points that lie nearest to it. With touching spheres as the atoms, it would be −0.0053 meV per magnetic atom, in place of −0.0060.", "In its projected form, r²SCAN sees the spin density only along the direction that is being tested, so a tilt of the spins away from that direction has no exchange field. Symmetry lets the spins cant when they lie along some of these directions. The projected form leaves out the energy of that canting, which can exceed the whole anisotropy, and reverse its sign.", "The finest k-mesh has 2,048 points. The directions' energies are summed on it by tetrahedra, which have no smearing but converge more slowly with the k-mesh. The density, the spin and orbital moments and the elements' shares have a Gaussian smearing of 0.1 eV. The PAW data and the cutoff, of 561 eV, are the defaults of the DFT code."]}, "run_times": {"this_property": ["r²SCAN single point (18 atoms, 256 k-points, spin-polarised): 35 s on 8 vCPUs (Intel Xeon).", "NumPy and SciPy, dipolar sum over the spin density: 8 s on 8 vCPUs (Intel Xeon).", "r²SCAN single point with force-theorem magnetic anisotropy, continued from the converged state, 2 runs (18 atoms, 256 k-points, spin-polarised): 1.9 min and 8.0 min (2,048-point k-mesh for the non-self-consistent bands) on 8 vCPUs (Intel Xeon).", "Together these used 84 vCPU-minutes."]}}